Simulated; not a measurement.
{"formula": "Ba2TmInSe5", "space_group": "Cmc2_1", "property": "surface energy and band edges", "of": {"face": "(0 0 1)", "terminations": ["Ba, with Se at 0.36 Å beneath it as cut", "Se, with Ba at 0.62 Å beneath it as cut"]}, "method": {"name": "r²SCAN+rVV10 on a slab", "program": "our DFT code"}, "notes": ["The cut breaks 17.6 Ba–Se (3.30 to 3.80 Å) bonds per nm², for the two new faces together.", "The slab's two sides differ, so its energy and stress are their means, and any pair of numbers is in the order of the terminations.", "The slab is bare and stoichiometric. A learned potential (PET-OMat) chose its cut.", "The remaining notes are on the crystal's structure and ground state.", "Tm is calculated as trivalent, with its 4f electrons held in the core, so their moment and levels are left out. Its PAW file is pslibrary's, regenerated with an added f projector that was set by agreement with VASP.", "Tm's empty 4f level may really lie below the conduction band, and narrow the gap.", "The gap in r²SCAN+rVV10 is typically 20 to 30% too narrow, by our tests."], "caution": "Some of these results are doubtful; see the notes after them.", "structure": {"cell": {"a": 4.24, "b": 18.746, "c": 13.303}, "sites": [["Ba", "4a", 0, 0.1178, 0], ["Ba", "4a", 0, 0.1334, 0.3689], ["Tm", "4a", 0, 0.2108, 0.6641], ["In", "4a", 0, 0.4478, 0.2445], ["Se", "4a", 0, 0.0515, 0.6304], ["Se", "4a", 0, 0.2911, 0.0268], ["Se", "4a", 0, 0.3119, 0.3108], ["Se", "4a", 0, 0.3551, 0.6816], ["Se", "4a", 0, 0.495, 0.9158]], "relaxed_in": "r²SCAN+rVV10", "starting_structure": "a calculated one from the Open Quantum Materials Database", "slab": {"atoms": 36, "thickness_A": 26.6, "surface_cell": {"a": 4.24, "b": 9.61, "gamma": 77.3}}}, "values": {"mean_surface_energy_J_per_m2": null, "ionisation_energy_eV": null, "electron_affinity_eV": null}, "ground_state": {"method": "r²SCAN+rVV10", "program": "our DFT code", "energy_above_hull_meV_per_atom": 0, "magnetic_order_without_4f_moments": "none"}, "notes_on_the_results": {"notes": ["As cut, the slab has an electric field inside, from a polar cut or from charge that passes between its sides, and it wasn't relaxed. Another termination of this face needn't have one. Such a field tilts a slab's levels, and makes its energy depend on its thickness. So its figures are unreliable, and none is given as a value."], "on_the_method": {"known_error": "None applies, since it gives no value."}}, "run_times": {"this_property": ["The learned potential PET-OMat, first guess at the structure, which DFT may not use (18 atoms): 10 s on 4 vCPUs (Intel Xeon).", "The learned potential PET-OMat, screening and relaxations of candidate slabs, 4 runs (at most 128 atoms): from 54 s (1 face) to 5.9 min (14 faces) on 16 vCPUs, summing to 9.8 min.", "Our DFT code, r²SCAN+rVV10 relaxation in a fixed cell, 4 runs (cell with vacuum): from 39 s (36 atoms, 8 k-points, 6 steps) to 6.2 min (144 atoms, 2 k-points, 7 steps) on 16 vCPUs, summing to 11 min.", "Our DFT code, r²SCAN+rVV10 single point, 11 runs: from 27 s (36 atoms, 10 k-points, cell with vacuum) to 4.7 min (36 atoms, 78 k-points, cell with vacuum) on 16 vCPUs, summing to 21 min.", "Our DFT code, r²SCAN+rVV10 single point, 5 runs: from 28 s (18 atoms, 30 k-points) to 76 s (36 atoms, 3 k-points, cell with vacuum) on 4 vCPUs, summing to 3.7 min.", "Our DFT code, r²SCAN+rVV10 single point with band energies, 2 runs (cell with vacuum): 2.3 min (54 atoms, 10 k-points, bands at 21 k-points) and 13 min (144 atoms, 4 k-points, bands at 9 k-points) on 16 vCPUs (AMD EPYC).", "Our DFT code, r²SCAN+rVV10 single point with band energies, 2 runs (18 atoms, 20 k-points, bands at 1 k-point): 20 to 21 s each on 4 vCPUs (AMD EPYC).", "Our DFT code, HSE06 single point, 2 runs: 1.7 min (18 atoms, 20 k-points) and 33 min (90 atoms, 1 k-point, cell with vacuum) on 32 vCPUs (Intel Xeon).", "Our DFT code, HSE06 single point (36 atoms, 3 k-points, cell with vacuum): 12 min on 16 vCPUs (AMD EPYC).", "Together these used 37 vCPU-hours.", "These runs were for 4 cuts of its faces together."]}}